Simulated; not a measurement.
{"subject": "Diffusion of one Au adatom at an A step (with a square microfacet) of Os(0001)", "series": ["Adatoms at an A step (with a square microfacet) of Os(0001), in which the adatom changes", "Au adatoms at an A step (with a square microfacet) of metals' close-packed faces, in which the substrate's metal changes"], "substrate": "The cell has Os₁₀₈ and one adatom, in 8.19 × 19.40 Å at 90°, and is 24.6 Å high. It was cut from the hcp crystal (a = 2.731 Å in r²SCAN+rVV10, and r²SCAN+rVV10's c/a of 1.578), with close-packed rows along x, and its lowest 54 atoms are held. The slab is the vicinal (1 0 -1 8) face, whose straight steps have no kinks and lie only four or five rows apart. The clean slab was relaxed in each semilocal method, also from one random shake, which found nothing lower by over 0.02 eV. No other reconstruction was tried, whatever the real face does.", "method": {"r²SCAN+rVV10": "Plane-wave PAW in the DFT code, with a cutoff of 570 eV (the middle of a smooth one), 4 × 2 k-points shifted off Γ, Gaussian smearing of 0.15 eV extrapolated to zero, and a dipole correction. Sites and saddles were run without spin, unless a test of each found a lower magnetic state. Each site and saddle is converged to 0.03 eV/Å on DFT's own forces, and each saddle's DFT curvature along its path is negative or nearly zero, unless a doubt says otherwise. Forces had an SCF tolerance of 1e-6 eV an atom, which is looser than the default. Each energy had the default, and the program's search for lower electronic states.", "PBEsol": "Converged in the same way at its own lattice constant (-0.1%), with a cutoff of 420 eV. Its points began at r²SCAN+rVV10's, and it had no search of its own for other sites or paths.", "RPBE": "Converged in the same way at its own lattice constant (+1.2%), with a cutoff of 420 eV. Its points began at r²SCAN+rVV10's, and it had no search of its own for other sites or paths.", "search": "The learned potential PET-MAD-S v1.6.0, corrected to this case's 28 r²SCAN+rVV10 points, proposed the structures. From 18 unlike places it found 7 sites and traced 4 paths between sites, and 5 exchanges with one surface atom, of which DFT followed the lowest if it came within about 0.6 eV of the hops. Every energy here is DFT's, but which sites a saddle joins, and the stability of each point in other directions, rest on that corrected potential. An exchange that DFT didn't follow can still end far below the adatom's lowest site.", "left_out": "The energies have no zero-point or thermal part, and no spin–orbit coupling. The cell is neutral, and the surface has no defects but those named."}, "known_errors": ["Against 5 measured barriers along steps, r²SCAN+rVV10's median error is 35% (0.27 eV), and against 10 measured Ehrlich–Schwoebel barriers it is 0.15 eV (120% of their mean size), with 0.68 eV the worst. PBEsol's are 39% and 136%, and RPBE's 30% and 98%. Always guessing the median measured value would err by 18% and 0.05 eV (44%), so both miss our marks. It was noticed afterwards that one measured descent probably counts from a trap at the step's brink. Counted so, r²SCAN+rVV10's median error falls to 0.10 eV (85%), which still misses. Real steps have kinks, at which descent can be easier. On flat faces, mostly of metals, r²SCAN+rVV10's barriers have a median error of 26% against 87 measurements, which misses our mark of 20%.", "Against 26 measured adsorption energies of metal atoms, nearly all on metals, r²SCAN+rVV10's median error is 26% (0.53 eV; always guessing the measured median gives 15%), and it binds too strongly in 21. That misses our mark of 10%.", "A harder search from other starts, begun on another potential, was made for 7 random cases of this sort (1 slower one had not ended, and may do worse). It changed none of 27 barriers by over 0.03 eV, and 1 more had a value in only one of the searches. Rearranged structures are only met by chance, and it met one over 0.1 eV below the usual search's lowest in none of those cases.", "In 4 random cases at steps, one more layer with a finer k-mesh and more vacuum changed barriers by a mean of 0.02 eV (4% of their mean size) and at most 0.05 eV, and adsorption energies by a mean of 0.01 eV (1% or less of their mean size) and at most 0.01 eV. It changed one case's Ehrlich–Schwoebel barriers by more, from +0.09 to -0.06 eV by a hop, and from -0.07 to -0.16 by exchange. Wider terraces weren't tried. "], "meanings": "An adsorption energy is from the clean slab and the free atom, and is negative where the atom binds. The terrace's hop runs along the step, between the first and second rows behind the edge's own. A barrier for descending counts from the lowest site at the brink, or from the terrace's if the brink has none. An Ehrlich–Schwoebel barrier is the descent's saddle less that of the terrace's hop. In an exchange the adatom takes the place of an atom of the edge, and pushes it out to the step's foot. Exchange on the terrace and along the foot isn't covered, though on some (100) faces it is the terrace's easier move.", "energies_eV": {"barrier for hopping on the terrace": {"r²SCAN+rVV10": 0.146, "PBEsol": 0.146, "RPBE": 0.121}, "barrier for hopping along the step's foot": {"r²SCAN+rVV10": 0.517, "PBEsol": 0.561, "RPBE": 0.42}, "barrier for descending by a hop": {"r²SCAN+rVV10": 0.121, "PBEsol": 0.141, "RPBE": 0.045}, "energy at the step's foot, from the terrace": {"RPBE": -0.701}, "adsorption energy at the step's foot": {"r²SCAN+rVV10": -4.609, "PBEsol": -4.558, "RPBE": -3.342}}, "agreement_between_methods": ["The barrier for hopping along the step's foot spans 0.141 eV among these 3 methods, or 28% of their mean size.", "The adsorption energy at the step's foot spans 1.267 eV among these 3 methods, or 30% of their mean size.", "They agree on the sign of each energy that more than one of them gives."], "rates_per_second": {"about": "At 25, 100, 250 and 400 °C, for crossing one copy of that saddle from the site that its barrier counts from, by transition-state theory with no tunnelling or recrossing. Every method takes r²SCAN+rVV10's prefactors, which treat the adatom alone, on a held slab, as a quantum harmonic oscillator. The prefactors haven't been checked against measurements, and an error of 0.1 eV in a barrier changes a rate 49-fold at 25 °C and 5.6-fold at 400 °C.", "hopping on the terrace": {"prefactor": "1.0e12, 1.0e12, 1.0e12, 1.0e12 (from vibrations of 1.3, 1.4 and 3.7 THz at the site, and 1.8 and 3.8 THz across the saddle)", "note": "The barrier is under 3 kT from 250 °C in RPBE, and from 400 °C in r²SCAN+rVV10 and PBEsol. The motion is then no longer by separate hops, and the rate is only a scale.", "r²SCAN+rVV10": "3.4e9, 1.1e10, 3.9e10, 8.1e10", "PBEsol": "3.4e9, 1.1e10, 3.9e10, 8.1e10", "RPBE": "9.0e9, 2.3e10, 6.8e10, 1.2e11", "fastest_over_slowest": "2.6, 2.2, 1.7, 1.5"}, "hopping along the step's foot": {"prefactor": "3.1e12, 3.1e12, 3.1e12, 3.1e12 (from vibrations of 2.1, 2.5 and 3.5 THz at the site, and 1.6 and 3.8 THz across the saddle)", "r²SCAN+rVV10": "5.7e3, 3.2e5, 3.3e7, 4.2e8", "PBEsol": "1.0e3, 8.3e4, 1.2e7, 2.0e8", "RPBE": "2.5e5, 6.6e6, 2.8e8, 2.2e9", "fastest_over_slowest": "2.4e2, 80, 23, 11"}, "descending by a hop": {"prefactor": "1.1e12, 1.1e12, 1.1e12, 1.1e12 (from vibrations of 1.3, 1.5 and 3.8 THz at the site, and 1.8 and 3.8 THz across the saddle)", "note": "The barrier is under 3 kT from 25 °C in RPBE, and from 250 °C in r²SCAN+rVV10, and from 400 °C in PBEsol. The motion is then no longer by separate hops, and the rate is only a scale.", "r²SCAN+rVV10": "1.0e10, 2.6e10, 7.6e10, 1.4e11", "PBEsol": "4.6e9, 1.4e10, 4.9e10, 9.9e10", "RPBE": "1.9e11, 2.8e11, 4.1e11, 5.2e11", "fastest_over_slowest": "42, 20, 8.4, 5.2"}}, "sites_and_saddles_in_r²SCAN+rVV10": {"terrace site": {"nearest_neighbours_A": "2 Os at 2.70, 1 Os at 2.73", "distance_beyond_the_edge's_row_A": -3.82, "height_over_the_edge's_row_A": 2.22, "most_displaced_atom_of_the_slab": "Os, by 0.03 Å", "adatom's_Bader_charge_e": -0.21, "adatom's_Hirshfeld_moment_muB": 0.01, "cell's_moment_muB": 1.53, "change_in_the_work_function_eV": -0.2, "atoms_around_the_adatom_A": "Au 0.00 0.00 0.00; Os -1.38 -0.29 -2.30; Os 1.38 -0.29 -2.30; Os 0.00 2.08 -1.77; Os 0.00 -2.56 -2.83; Os -2.74 2.07 -1.79; Os 2.74 2.07 -1.79"}, "saddle on the terrace": {"energy_over_the_terrace_site_eV": 0.146, "nearest_neighbours_A": "1 Os at 2.62, 1 Os at 2.64", "distance_beyond_the_edge's_row_A": -3.39, "height_over_the_edge's_row_A": 2.24, "most_displaced_atom_of_the_slab": "Os, by 0.04 Å", "adatom's_Bader_charge_e": -0.21, "adatom's_Hirshfeld_moment_muB": 0.01, "cell's_moment_muB": 1.66, "change_in_the_work_function_eV": -0.19, "adatom's_rough_share_of_the_motion_along_the_path": 0.99, "atoms_around_the_adatom_A": "Au 0.00 0.00 0.00; Os -0.65 -0.72 -2.43; Os 0.75 1.67 -1.90; Os -2.00 1.64 -1.90; Os 2.10 -0.70 -2.42; Os -0.65 3.84 -1.43"}, "site at the brink": {"energy_over_the_terrace_site_eV": -0.189, "nearest_neighbours_A": "2 Os at 2.68, 1 Os at 2.72", "distance_beyond_the_edge's_row_A": -0.6, "height_over_the_edge's_row_A": 2.2, "most_displaced_atom_of_the_slab": "Os, by 0.03 Å", "adatom's_Bader_charge_e": -0.24, "adatom's_Hirshfeld_moment_muB": 0.0, "change_in_the_work_function_eV": -0.2, "atoms_around_the_adatom_A": "Au 0.00 0.00 0.00; Os -1.38 1.11 -2.01; Os 1.38 1.11 -2.01; Os 0.00 -1.10 -2.49; Os -2.74 -1.09 -2.50; Os 2.74 -1.09 -2.50"}, "saddle of the descent by a hop": {"energy_over_the_terrace_site_eV": -0.068, "nearest_neighbours_A": "2 Os at 2.61", "distance_beyond_the_edge's_row_A": 0.35, "height_over_the_edge's_row_A": 2.22, "most_displaced_atom_of_the_slab": "Os, by 0.03 Å", "adatom's_Bader_charge_e": -0.26, "adatom's_Hirshfeld_moment_muB": 0.0, "change_in_the_work_function_eV": -0.15, "adatom's_rough_share_of_the_motion_along_the_path": 0.98, "atoms_around_the_adatom_A": "Au 0.00 0.00 0.00; Os -1.37 0.16 -2.22; Os 1.38 0.16 -2.22; Os 0.00 -2.01 -2.72; Os -2.74 -2.00 -2.72; Os 2.74 -2.00 -2.72; Os 0.00 -0.02 -4.39"}, "site at the step's foot": {"nearest_neighbours_A": "2 Os at 2.73, 2 Os at 2.75, 1 Os at 2.86", "distance_beyond_the_edge's_row_A": 2.37, "height_over_the_edge's_row_A": 0.19, "most_displaced_atom_of_the_slab": "Os, by 0.04 Å", "adatom's_Bader_charge_e": -0.29, "adatom's_Hirshfeld_moment_muB": 0.0, "change_in_the_work_function_eV": -0.01, "atoms_around_the_adatom_A": "Au 0.00 0.00 0.00; Os 1.39 -0.10 -2.34; Os -1.39 -0.10 -2.34; Os -1.37 -2.29 -0.69; Os 1.37 -2.29 -0.69; Os 0.00 2.17 -1.86; Os 0.00 -2.45 -2.85; Os 2.74 2.17 -1.88; Os -2.74 2.17 -1.88"}, "saddle along the step's foot": {"energy_over_the_terrace_site_eV": -0.452, "nearest_neighbours_A": "1 Os at 2.57, 1 Os at 2.75, 2 Os at 3.00", "distance_beyond_the_edge's_row_A": 2.76, "height_over_the_edge's_row_A": 0.24, "most_displaced_atom_of_the_slab": "Os, by 0.08 Å", "adatom's_Bader_charge_e": -0.24, "adatom's_Hirshfeld_moment_muB": 0.0, "change_in_the_work_function_eV": -0.05, "adatom's_rough_share_of_the_motion_along_the_path": 1.0, "atoms_around_the_adatom_A": "Au 0.00 0.00 0.00; Os 0.00 -0.48 -2.53; Os 0.00 -2.62 -0.83; Os -1.36 1.78 -2.00; Os 1.36 1.78 -2.00; Os -2.74 -0.48 -2.48; Os 2.74 -0.48 -2.48; Os -2.74 -2.63 -0.83; Os 2.74 -2.63 -0.83"}}, "clean_surface": {"work_function_eV": {"r²SCAN+rVV10": 5.12, "PBEsol": 5.11, "RPBE": 4.85}}, "free_atom": {"moment_muB": {"r²SCAN+rVV10": 1.0, "PBEsol": 1.0, "RPBE": 1.0}}, "run_times": ["r²SCAN+rVV10 relaxation of a bulk metal in the DFT code (2 atoms): 18 s on 8 vCPUs (AMD EPYC).", "r²SCAN+rVV10 relaxation of a clean slab (108 atoms): 120 s on one H100.", "search for sites and paths on the learned potential PET-MAD-S v1.6.0 (109 atoms): 407 s on 8 vCPUs (AMD EPYC).", "r²SCAN+rVV10 single points that steer the search in the DFT code, 4 runs (109 atoms): 12 to 33 s each on one H100.", "search for sites and paths on the learned potential PET-MAD-S v1.6.0, corrected to the DFT points so far, 2 runs (109 atoms): 288 to 642 s each on 8 vCPUs (Intel Xeon).", "r²SCAN+rVV10 points that settle a minimum, and its search for lower states, in the DFT code, 3 runs (109 atoms): 96 to 265 s each on one H100.", "r²SCAN+rVV10 points that settle a saddle, and its search for lower states, in the DFT code, 3 runs (109 atoms): 114 to 194 s each on one H100.", "r²SCAN+rVV10 single point of a clean slab, with the search for lower states, in the DFT code (108 atoms): 113 s on one H100.", "r²SCAN+rVV10 states of a free atom in the DFT code (1 atoms): 41 s on 8 vCPUs (AMD EPYC).", "r²SCAN+rVV10 single points for the adatom's vibrations in the DFT code, 6 runs (109 atoms): 37 to 82 s each on one H100.", "PBEsol relaxation of a bulk metal in the DFT code (2 atoms): 9 s on 8 vCPUs (AMD EPYC).", "PBEsol relaxation of a clean slab, 2 runs (108 atoms): 11 to 28 s each on one H100.", "PBEsol single point of a clean slab, with the search for lower states, in the DFT code (108 atoms): 26 s on one H100.", "PBEsol states of a free atom in the DFT code (1 atoms): 10 s on 8 vCPUs (AMD EPYC).", "PBEsol points that settle a minimum, and its search for lower states, in the DFT code, 3 runs (109 atoms): 33 to 53 s each on one H100.", "PBEsol points that settle a saddle, and its search for lower states, in the DFT code, 3 runs (109 atoms): 43 to 54 s each on one H100.", "RPBE relaxation of a bulk metal in the DFT code (2 atoms): 9 s on 8 vCPUs (AMD EPYC).", "RPBE relaxation of a clean slab, 2 runs (108 atoms): 13 to 44 s each on one H100.", "RPBE single point of a clean slab, with the search for lower states, in the DFT code (108 atoms): 28 s on one H100.", "RPBE states of a free atom in the DFT code (1 atoms): 9 s on 8 vCPUs (AMD EPYC).", "RPBE points that settle a minimum, and its search for lower states, in the DFT code, 3 runs (109 atoms): 39 to 84 s each on one H100.", "RPBE points that settle a saddle, and its search for lower states, in the DFT code, 3 runs (109 atoms): 41 to 58 s each on one H100."]}